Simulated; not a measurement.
{"formula": "Ca2Pt3Al9", "space_group": "Cmcm", "property": "Bader charges", "method": {"name": "r²SCAN, with Bader's analysis of the density", "program": "our DFT code", "known_error": "In our tests on over 100 crystals, our DFT code's and VASP's mean charges of an element differed by 0.01 e in the median, and by about 0.3 e at most, in perchlorates, where our DFT code's match a calculation with all the electrons."}, "notes": ["Sites are numbered by element in the order of the structure's list, and are given only where an element's atoms differ by 0.05 e or more.", "A Bader charge is not an oxidation state: in a salt it's usually smaller, and in an alloy it also counts how the atoms share the space.", "Our own script averages the atoms' charges, and gives any maximum of the density on a bond between two like atoms of a non-metal or metalloid to those atoms.", "Electrons between the atoms, as in an electride, count as an atom's unless the density has a maximum there.", "The values leave out spin–orbit coupling."], "structure": {"cell": {"a": 13.11, "b": 7.624, "c": 9.483}, "sites": [["Ca", "8g", 0.163, 0.1666, 0.25], ["Pt", "4a", 0, 0, 0], ["Pt", "8e", 0.329, 0, 0], ["Al", "4c", 0, 0.8689, 0.25], ["Al", "8f", 0, 0.3334, 0.0556], ["Al", "8g", 0.1023, 0.5578, 0.25], ["Al", "16h", 0.167, 0.1677, 0.5754]], "relaxed_in": "r²SCAN", "starting_structure": "a measured one from the Crystallography Open Database"}, "values": {"mean_charges_e": {"Ca": 1.27, "Pt": -4.61, "Al": 1.25}, "charges_of_unlike_sites_e": {"Al1": 0.96, "Al2": 1.46, "Al3": 0.93, "Al4": 1.38}, "mean_basin_volumes_Å3": {"Ca": 13.0, "Pt": 38.6, "Al": 10.6}}, "ground_state": {"method": "r²SCAN", "program": "our DFT code", "energy_above_hull_meV_per_atom": 0, "magnetic_order": "none"}, "run_times": {"this_property": ["Our DFT code, r²SCAN single point with Bader charges (28 atoms, 192 k-points): 36 s on 16 vCPUs (AMD EPYC)."]}}